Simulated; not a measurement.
{"formula": "Ce2NiN2", "space_group": "I4/mmm", "property": "relaxed structure and formation energy", "method": {"name": "r²SCAN", "program": "dft", "known_error": "On compounds other than oxides and halides in our tests, it missed measured formation enthalpies by 0.06 eV per atom and volumes by 1.6% on average. Its competing phases and elements may have used any of our builds. Put on one zero, their energies agreed within 0.13 meV per atom in nine of ten, but about one magnetic run in fifty ended in another state."}, "notes": ["A learned potential took the relaxation's first steps, and DFT finished it. No distortion of lower symmetry was looked for, except any that an order of spins or orbitals brings, so the crystal may be unstable against one.", "The hull is built from a list of measured and predicted phases of these elements, in the same method. Most of those were relaxed by a learned potential and then loosely by DFT, which in a few left the potential's cell as it was.", "In our tests the cohesive energies of 22 transition metals missed by 0.4 eV per atom on average, and a compound carries its elements' errors in proportion.", "The states at the Fermi level are averaged over about 0.1 eV.", "The formation energy is relative to fcc Ce, ferromagnetic fcc Ni and N₂ molecules.", "Our list of phases has no other structure of this formula, so none was compared.", "r²SCAN leaves the 4f electron of trivalent Ce at the Fermi level, which can make an insulator a metal. A partly filled 4f shell has several states in r²SCAN, and a calculation can end in one that is up to 0.1 eV per atom above the lowest.", "The moment on Ce is the spin alone, without the orbital moment, which opposes the spin and is usually larger."], "caution": "Some of these results are doubtful; see the notes after them.", "values": {"formation_energy_eV_per_atom": -1.359, "energy_above_hull_meV_per_atom": 0, "cohesive_energy_eV_per_atom": 5.79, "band_gap_eV": 0.0, "states_at_fermi_level_per_eV_per_atom": 0.64, "unenhanced_sommerfeld_coefficient_mJ_per_K2_per_mol_of_atoms": 1.51, "density_g_per_cm3": 7.93, "volume_Å3_per_atom": 15.36, "magnetic_order": "antiferromagnetic", "kind_of_order_is_decided_in_this_method": true, "net_moment_μB_per_formula_unit": 0.0, "dimensions_of_bonding": 3, "is_polar": false, "nearest_neighbours_Å": {"Ni–N": 1.88, "Ce–N": 2.33}, "neighbours": {"Ce": "5 N (1 at 2.33 and 4 at 2.54 Å), 4 Ni at 3.08 Å and 9 Ce (1 at 3.48, 4 at 3.55 and 4 at 3.59 Å)", "Ni": "2 N at 1.88 Å (180° apart) and 8 Ce at 3.08 Å", "N": "1 Ni at 1.88 Å and 5 Ce (1 at 2.33 and 4 at 2.54 Å)"}, "shortest_distances_of_other_pairs_Å": {"Ni–Ni": 3.59}, "lowest_mixture_of_other_formulas": [{"formula": "CeN", "space_group": "Fm-3m", "share_of_atoms": 0.8, "formation_energy_eV_per_atom": -1.7, "structure_is_from": "the Materials Project"}, {"formula": "Ni", "share_of_atoms": 0.2}], "energy_above_that_mixture_meV_per_atom": 0}, "structure": {"cell": {"a": 3.593, "c": 11.898}, "sites": [["Ce", "4e", 0, 0, 0.3539], ["Ni", "2a", 0, 0, 0], ["N", "4e", 0, 0, 0.1581]], "relaxed_in": "r²SCAN", "before_relaxation": {"source": "a calculated one from the Alexandria database", "space_group": "I4/mmm", "cell": {"a": 3.59, "c": 11.84}, "sites": [["Ce", "4e", 0, 0, 0.3538], ["Ni", "2a", 0, 0, 0], ["N", "4e", 0, 0, 0.1587]]}}, "notes_on_the_results": {"notes": ["Through its 5 N, Ce shares edges with 8 Ce, and corners with 4 Ce (Ce–N–Ce 174°). That count leaves out Ni.", "The relaxed crystal is itself among the listed phases, one from Alexandria.", "Only some starts reach its moments, and DFT often gives such a metal moments that the real one lacks, so this one's may not be real."]}, "run_times": {"relaxation_and_ground_state": ["The learned potential PET-OMat, first guess at the structure, which DFT may not use (5 atoms): 13 s on 4 vCPUs (AMD EPYC).", "r²SCAN single point, 17 runs: from 7 s (5 atoms, 392 k-points, light settings) to 46 s (5 atoms, 1,125 k-points, spin-polarised) on 4 vCPUs (Intel Xeon), summing to 5.7 min.", "r²SCAN single point, 2 runs (10 atoms, 288 k-points, spin-polarised, light settings): 14 to 20 s each on 16 vCPUs (Intel Xeon).", "r²SCAN relaxation, 5 runs (5 atoms, 512 k-points, spin-polarised): from 16 s to 55 s (both of those: 6 steps) on 4 vCPUs, summing to 2.6 min.", "r²SCAN single point with band energies (5 atoms, 1,125 k-points, bands at 256 k-points, spin-polarised): 16 s on 16 vCPUs (Intel Xeon).", "Together these used 47 vCPU-minutes."]}}